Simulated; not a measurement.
{"formula": "RbSm2CuSe4", "space_group": "Cmcm", "property": "orbital make-up of the electronic states", "method": {"name": "r²SCAN+rVV10, with Löwdin's projections of the states", "program": "our DFT code", "known_error": "In our tests on 61 crystals, our DFT code and VASP agreed within 0.05 eV on a centre and 1 point on a share nine times in ten, but another choice of orbitals often changes a share by 10 to 60% of itself, and typically moves a centre by 0.1 eV, or by 0.3 for an early metal's d and 0.7 for a metal's p."}, "notes": ["Our DFT code projects the states on free atoms' orbitals, made orthogonal by Löwdin's method, and our own script averages over energy, so counts and shares are approximate.", "A shell's centre is the mean energy of the middle 80% of its filled states, over all its element's atoms, and its marks are the means around their 10% and 90% points. Its count includes its share of the bonds, so a formally empty shell has one too.", "Energies are from the valence-band top, and states are counted down to −12 eV, or −17 for Rb 4p, Sm 5d and Se 4p. A shell may have gaps between its marks, so its centre is a mean and needn't be a level. Weight in a distant band can pull a mark far out, and the centre too.", "The shares of the highest filled and the lowest empty state are means over any states that are degenerate with them. Those within 0.3 eV can differ, since a flatter band nearby can outweigh that state.", "The rest of the states lies in shells that aren't named, such as most elements' outer s, or in no orbital, as between the atoms. Most metals' empty p shells aren't projected on, so their neighbours' counts and shares take in part of that weight.", "The d shell of Sm is wide enough to take in part of the neighbours' states, so its weight in the filled states can be too high.", "These states are calculated without spin–orbit coupling, which would split Rb 4p and Se 4p.", "The remaining notes are on the crystal's structure and ground state.", "Sm is calculated as trivalent, with its 4f electrons held in the core, so their moment and levels are left out. Its PAW file is pslibrary's, regenerated with an added f projector that was set by agreement with VASP.", "Sm's empty 4f level may really lie below the conduction band, and narrow the gap.", "r²SCAN+rVV10 puts Cu's and Ag's filled d levels too high, so such a compound's gap is typically 0.6 to 1.1 eV too narrow, and can close."], "values": {"filled_shells": {"Rb 4p": {"electrons_per_atom": 6.0, "centre_eV": -10.77, "lower_mark_eV": -10.9, "upper_mark_eV": -10.7}, "Sm 5d": {"electrons_per_atom": 1.9, "centre_eV": null, "lower_mark_eV": null, "upper_mark_eV": -1.3}, "Cu 3d": {"electrons_per_atom": 9.8, "centre_eV": -1.79, "lower_mark_eV": -3.2, "upper_mark_eV": -0.6}, "Se 4p": {"electrons_per_atom": 4.8, "centre_eV": -2.65, "lower_mark_eV": -4.1, "upper_mark_eV": -0.9}}, "shares_within_0.3_eV_of_the_valence_band_top_percent": {"Se 4p": 53, "Cu 3d": 40, "Sm 5d": 3, "the rest": 3}, "shares_within_0.3_eV_of_the_conduction_band_bottom_percent": {"Sm 5d": 79, "Se 4p": 12, "Cu 3d": 1, "the rest": 8}, "shares_of_the_highest_filled_state_percent": {"Se 4p": 57, "Cu 3d": 39, "Sm 5d": 3, "the rest": 2}, "shares_of_the_lowest_empty_state_percent": {"Sm 5d": 78, "Se 4p": 10, "Cu 3d": 3, "the rest": 8}}, "structure": {"cell": {"a": 4.165, "b": 14.339, "c": 14.424}, "sites": [["Rb", "4c", 0, 0.1086, 0.25], ["Sm", "8f", 0, 0.3652, 0.0628], ["Cu", "4c", 0, 0.838, 0.25], ["Se", "4a", 0, 0, 0], ["Se", "4c", 0, 0.43, 0.25], ["Se", "8f", 0, 0.2638, 0.6132]], "relaxed_in": "r²SCAN+rVV10", "starting_structure": "a measured one from the Crystallography Open Database"}, "ground_state": {"method": "r²SCAN+rVV10", "program": "our DFT code", "energy_above_hull_meV_per_atom": 0, "magnetic_order_without_4f_moments": "none"}, "notes_on_the_results": {"notes": ["Part of Sm 5d lies far down, among the s bands, which pull its lower mark down to −10.9 eV, and can pull its centre too, which comes out at −3.45 eV, so neither is given as a value.", "The highest energy at which Rb 4p holds most of the states is −10.65 eV, and the next band begins 5.65 eV above that."]}, "run_times": {"this_property": ["Our DFT code, r²SCAN+rVV10 single point with density of states (16 atoms, 192 k-points, 784-point k-mesh for the density of states): 2.9 min on 16 vCPUs (AMD EPYC)."]}}